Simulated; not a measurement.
{"formula": "ThFe2SiC", "space_group": "Cmcm", "property": "band gap", "method": {"name": "HSE06, without phonons or spin–orbit coupling", "program": "dft", "known_error": "In our tests HSE06 closed several narrow gaps, of up to 0.3 eV, and an optical one of 0.75 eV. A zero can also be false where the real crystal has a lower symmetry."}, "notes": ["The remaining notes are on the crystal's structure and ground state.", "r²SCAN can give a metal moments that are too large, or that the real one lacks, and can choose the wrong order."], "structure": {"cell": {"a": 3.766, "b": 10.986, "c": 7.194}, "sites": [["Th", "4c", 0, 0.4533, 0.25], ["Fe", "8f", 0, 0.1679, 0.0557], ["Si", "4c", 0, 0.7306, 0.25], ["C", "4a", 0, 0, 0]], "relaxed_in": "r²SCAN", "starting_structure": "a calculated one from the Materials Project"}, "values": {"band_gap_eV": 0.0}, "ground_state": {"method": "r²SCAN", "program": "dft", "energy_above_hull_meV_per_atom": 0, "band_gap_eV": 0.0, "band_gap_with_spin_orbit_eV": 0.0, "magnetic_order": "antiferromagnetic"}, "notes_on_the_results": {"notes": ["The valence and conduction bands overlap, by at least 0.21 eV."]}, "run_times": {"this_property": ["HSE06 single point with band energies (20 atoms, 48 k-points, bands at 8 k-points, spin-polarised): 16 min on 16 vCPUs (AMD EPYC).", "HSE06 single point (20 atoms, 48 k-points, spin-polarised): 8.2 min on 16 vCPUs (AMD EPYC).", "Together these used 6.4 vCPU-hours."]}}